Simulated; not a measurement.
{"material": "amorphous Sb₃₄Ge₁₂Se₅₄", "nominal_atomic_percent": {"Ge": 12.0, "Sb": 34.0, "Se": 54.0}, "how_its_cells_were_made": "A learned potential (a NEP) cooled 6 melts of about 100 atoms (starting temperature 1200 K) at 0.7 K/ps, under 0.3 GPa, and another, PET-MAD, annealed them. VASP, in r²SCAN+rVV10 without spin, then relaxed each glass's atoms and volume at 0 K. The melts were cooled under a load, which was chosen to bring six trial glasses near their measured densities. So fast a quench leaves more disorder than a real glass has, and the composition may really crystallise or unmix.", "cell": "Number 5 of 6. One cell's values scatter about the glass's.", "atoms_in_the_cell": {"Ge": 12, "Sb": 34, "Se": 54}, "structure": {"method": "A learned potential's quench, last relaxed in r²SCAN+rVV10 by our DFT code.", "cubic_cell_side_angstrom": 14.429, "positions_angstrom": {"Ge": [[8.05, 0.34, 8.86], [9.4, 3.07, 13.94], [6.51, 6.51, 6.66], [7.04, 7.9, 4.35], [1.19, 11.41, 6.15], [5.15, 5.69, 8.66], [2.83, 6.33, 8.28], [6.05, 12.52, 10.47], [5.27, 4.83, 3.69], [4.56, 10.95, 3.38], [12.28, 5.74, 10.3], [4.91, 11.41, 13.81]], "Sb": [[12.72, 8.97, 10.87], [5.15, 1.5, 2.66], [11.72, 11.9, 5.28], [2.7, 2.97, 10.26], [7.89, 9.62, 12.82], [10.71, 0.82, 10.63], [12.45, 3.85, 8.39], [7.35, 5.43, 11.4], [11.71, 0.33, 1.42], [9.48, 10.36, 2.17], [12.4, 12.32, 14.19], [0.42, 0.77, 13.0], [10.31, 11.54, 8.86], [7.82, 13.84, 14.05], [9.94, 6.6, 0.06], [12.69, 1.67, 5.43], [13.09, 3.89, 1.56], [2.34, 3.96, 0.15], [13.2, 11.3, 9.18], [3.7, 7.37, 13.25], [4.69, 13.99, 7.64], [0.01, 3.8, 6.22], [9.56, 6.42, 9.7], [14.31, 6.95, 3.63], [0.52, 14.21, 8.75], [10.33, 2.89, 6.66], [10.45, 5.32, 5.02], [14.31, 7.11, 13.72], [7.72, 13.55, 4.83], [2.32, 13.98, 3.28], [4.42, 2.77, 5.2], [11.04, 2.97, 3.47], [3.93, 8.37, 6.07], [1.19, 10.75, 12.89]], "Se": [[5.65, 7.23, 10.48], [8.58, 7.44, 7.53], [5.13, 3.42, 9.32], [10.16, 10.04, 14.05], [2.12, 1.93, 4.25], [5.16, 0.26, 10.21], [10.61, 14.1, 8.18], [1.39, 5.16, 9.75], [8.15, 12.6, 11.66], [10.23, 13.91, 4.42], [6.41, 10.25, 4.82], [4.01, 4.84, 12.72], [12.25, 12.91, 11.68], [13.17, 7.49, 8.87], [14.09, 1.31, 1.67], [4.69, 10.84, 11.51], [0.34, 13.24, 4.88], [2.32, 9.99, 4.55], [7.01, 0.99, 6.64], [2.04, 1.79, 7.93], [6.18, 11.83, 8.2], [5.25, 13.74, 14.14], [12.91, 6.05, 5.77], [2.51, 6.13, 5.91], [2.29, 12.17, 8.15], [2.97, 10.55, 0.37], [1.66, 13.89, 11.02], [4.92, 7.18, 3.23], [6.54, 10.19, 0.57], [11.38, 1.79, 13.73], [14.04, 9.68, 0.19], [10.16, 4.62, 12.35], [0.53, 13.0, 0.04], [0.64, 4.51, 3.19], [7.42, 1.88, 13.31], [7.45, 7.0, 13.55], [5.64, 3.83, 1.57], [2.82, 8.69, 8.47], [13.82, 10.03, 6.86], [9.18, 4.49, 1.42], [0.23, 4.23, 13.15], [4.45, 13.15, 4.61], [2.76, 1.43, 13.79], [8.93, 2.59, 9.54], [11.94, 10.48, 3.07], [8.97, 7.84, 2.42], [12.6, 6.83, 1.71], [9.86, 10.58, 6.5], [13.03, 1.99, 10.1], [7.2, 4.59, 5.21], [7.65, 0.8, 2.84], [1.67, 8.09, 11.78], [10.03, 8.77, 10.73], [2.01, 6.95, 0.84]]}}, "density": {"method": "The volume that VASP's r²SCAN+rVV10 gave after the learned potential's quench.", "known_error": "It was about 4% under the measured density in 32 chalcogenide glasses and films.", "g_per_cm3": 5.13}, "thermal_conductivity": {"method": "Calculated by the harmonic theory of Allen and Feldman, in r²SCAN+rVV10 without spin, by our plane-wave PAW DFT code. That relaxed the cell's atoms again at its volume, to 0.003 eV/Å, and found its force constants by perturbation theory, at 300 eV and Γ. They were interpolated to 4×4×4 wavevectors, with the long-ranged forces of the Born charges. A mode's diffusivity sums its couplings to the others by the heat flux, and we gave that sum's delta function a Gaussian's standard deviation of 0.34 meV, which is four spacings of the lower half of the modes. The modes have Bose–Einstein statistics, and the structure is frozen at every temperature. Anharmonicity, the long free paths of sound waves, any electrons' heat and a film's interfaces are left out.", "known_error": "It usually reads low, and it failed its check on changes. For about 35 chalcogenide glasses and films at room temperature, it gave a median of about 0.75 of the measured value, and 0.6 to 1.15 for eight in ten. Most bulk selenides read about 0.7, as did Ge₂Sb₂Te₅, the best-measured film, while one laboratory's films and two Te-rich glasses mostly read high. It followed the changes among bulk Ge–Ga–Se glasses, but among like tellurides it did worse than assuming none. Other temperatures are unchecked, and many such glasses soften or crystallise below 600 K.", "at_300_k_w_per_m_k": 0.174, "along_x_y_and_z_at_300_k_w_per_m_k": [0.164, 0.197, 0.162], "by_temperature_w_per_m_k": {"100 K": 0.158, "150 K": 0.167, "200 K": 0.171, "250 K": 0.173, "300 K": 0.174, "400 K": 0.175, "500 K": 0.176, "600 K": 0.176}}, "dielectric_response": {"method": "Perturbation theory in r²SCAN+rVV10 by our DFT code, on one shifted k-point, with the ions' part from the harmonic modes at Γ. One soft mode can dominate that part in a cell.", "known_error": "These weren't checked against measurements, and defect levels in a quenched cell's gap can inflate them. In 99 chalcogenide cells the electronic constant was a median 6% above that of a method in VASP, and the static one 9%. In this cell, the program warned that the k-points may be too few for this response.", "electronic_dielectric_constant": 12.3, "static_dielectric_constant": 32.4, "mean_born_charges_e": {"Ge": 2.14, "Sb": 2.54, "Se": -2.08}}, "run_times": ["r²SCAN+rVV10 relaxation, perturbation theory with a field and Allen–Feldman sums in our DFT code (100 atoms): 1,083 s on 16 vCPUs (AMD EPYC)."]}